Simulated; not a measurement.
{"formula": "Na4SnSe4", "space_group": "P-42_1c", "property": "Pockels effect", "method": {"name": "r²SCAN perturbation theory for χ⁽²⁾, the Raman tensors and the Born charges, and r²SCAN+rVV10 finite displacements for the vibrations at Γ, in a clamped cell at 0 K and at low optical frequency", "program": "The DFT code, with our own scripts for combining those by Veithen, Gonze and Ghosez's formula", "known_error": "In our tests on ten bulk crystals with gaps over 1.5 eV in r²SCAN, a main entry was typically 16% from the measured one and 0.6 to 1.3 times it, but three or four times off against films of AlN and GaN, and other entries were rougher."}, "notes": ["r is in Voigt's notation, with x, y and z along a, b and c. Symmetry gives the entries that aren't listed, and all change sign in the inverted crystal.", "Each largest value is over all polarisations of the light and directions of the field. The field's sense, which isn't given, is the one that makes r positive, and its parts' signs follow that.", "A field E changes the refractive index n by −n³rE/2.", "A direction in square brackets is a lattice vector's.", "The values leave out spin–orbit coupling.", "The remaining notes are on the crystal's structure and ground state.", "The gap in r²SCAN+rVV10 is typically 20 to 30% too narrow, by our tests."], "values": {"largest_r_pm_per_V": 2.71, "largest_n3r_pm_per_V": 25.3, "largest_n3r_over_the_permittivity_along_the_field_pm_per_V": 3.05, "of_the_largest_r": {"light_polarised": "at θ = 50° from z and φ = 45° from x", "field": "at θ = 65° from z and φ = 45° from x", "electrons_part_pm_per_V": 2.6, "ions_part_pm_per_V": 0.11, "clamped_permittivity_along_the_field": 8.51, "vibrations_that_give_most": [{"frequency_cm-1": 69, "part_pm_per_V": 0.78, "kinetic_energy": "78% on Se and 21% on Na"}, {"frequency_cm-1": 232, "part_pm_per_V": -0.64, "kinetic_energy": "51% on Se and 45% on Sn"}]}, "of_the_largest_n3r_over_the_permittivity": {"light_polarised": "along [111]", "field": "at θ = 46° from z and φ = 45° from x", "refractive_index": 2.109, "r_pm_per_V": 2.59, "electrons_part_pm_per_V": 2.6, "ions_part_pm_per_V": -0.01, "clamped_permittivity_along_the_field": 7.97, "vibrations_that_give_most": [{"frequency_cm-1": 69, "part_pm_per_V": 0.57, "kinetic_energy": "78% on Se and 21% on Na"}, {"frequency_cm-1": 232, "part_pm_per_V": -0.46, "kinetic_energy": "51% on Se and 45% on Sn"}]}, "r_pm_per_V": {"r41": -2.49, "r63": -1.96}, "electrons_parts_pm_per_V": {"r41": -2.29, "r63": -2.25}, "ions_parts_pm_per_V": {"r41": -0.2, "r63": 0.29}, "refractive_indices_for_light_polarised": {"across c": 2.115, "along c": 2.096}}, "structure": {"cell": {"a": 8.089, "c": 7.264}, "sites": [["Na", "8e", 0.0917, 0.3042, 0.4713], ["Sn", "2a", 0, 0, 0], ["Se", "8e", 0.0983, 0.7565, 0.8083]], "relaxed_in": "r²SCAN+rVV10", "starting_structure": "a calculated one from the Materials Project"}, "ground_state": {"method": "r²SCAN+rVV10", "program": "dft", "energy_above_hull_meV_per_atom": 0, "magnetic_order": "none"}, "notes_on_the_results": {"notes": ["The electrons' response keeps r²SCAN's own gap, which is about 2.0 eV on its k-mesh, though a mesh can miss the band edges. The cell is clamped, as above its acoustic resonances, so the part that a piezoelectric strain adds is left out.", "The product n³r is largest for about the same light and field as r."]}, "run_times": {"this_property": ["r²SCAN DFPT Raman tensors and χ⁽²⁾ with their ground state (18 atoms, 36 k-points, further k-points of its own for the field's response): 2.8 min on 16 vCPUs (AMD EPYC).", "r²SCAN+rVV10 finite-difference Γ-point phonons with their ground state (18 atoms, 36 k-points): 2.1 min on 16 vCPUs (AMD EPYC).", "r²SCAN DFPT permittivity and Born charges with their ground state (18 atoms, 36 k-points, further k-points of its own for the field's response): 35 s on 16 vCPUs (AMD EPYC).", "Together these used 86 vCPU-minutes."]}}